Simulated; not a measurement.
{"formula": "BaTiO3", "space_group": "P4mm", "property": "point defect", "of": {"defect": "La on Ba's site"}, "method": {"name": "HSE06 supercell at one k-point, with the atoms relaxed from where r²SCAN left them after a search in PBEsol, and corrected for its size, with r²SCAN's changes of energy in a larger supercell of 130 atoms", "program": "VASP 6.6.1, with our DFT code for the band gap and the permittivities, and pydefect 0.10.1 for the correction", "known_error": "Twenty donors' levels were 0.13 eV from measured ones on average, but the eight deeper than 0.1 eV were 0.3 off and the worst 1.2; those tests had no larger supercell and no relaxation in the hybrid."}, "notes": ["Only the nearest neighbours are listed, so longer bonds may be left out.", "A shallow level's depth isn't the hybrid's own, since the model takes its mass and permittivity from the study in r²SCAN. In such a compound of Ti, HSE06's gap may be too wide as well as too narrow, and the levels' depths err with it.", "The remaining notes are on the crystal's structure and ground state.", "The gap in r²SCAN is typically 20 to 30% too narrow, by our tests."], "caution": "Some of these results are doubtful; see the notes after them.", "structure": {"cell": {"a": 3.972, "c": 4.113}, "sites": [["Ba", "1a", 0, 0, 0], ["Ti", "1b", 0.5, 0.5, 0.4819], ["O", "1b", 0.5, 0.5, 0.0391], ["O", "2c", 0.5, 0, 0.5222]], "relaxed_in": "r²SCAN", "starting_structure": "a measured one from the Crystallography Open Database"}, "values": {"host_band_gap_eV": 3.35, "stable_charges": [1, 0], "further_charges_may_be_stable": true, "transition_levels": [{"charges": "+1/0", "above_valence_band_eV": 3.35, "below_conduction_band_eV": 0.0, "kind": "shallow donor"}]}, "ground_state": {"method": "r²SCAN", "program": "our DFT code", "energy_above_hull_meV_per_atom": 0, "magnetic_order": "none"}, "notes_on_the_results": {"notes": ["By its imaginary polar vibration the perfect crystal would distort at 0 K, and these numbers are for the undistorted form.", "Charges from +1 to −1 were calculated, in a supercell of 60 atoms whose images lie 9.8 Å apart. There, at one mean-value k-point, away from Γ, VASP relaxed twelve defect structures with PBEsol, and then, with r²SCAN, the best at each charge that the defect held. A relaxation stops, often at its first step in the second functional, once it is predicted to gain under 4 meV more in the first or 8 meV in the second, and that gain is counted. One that runs out of steps may have up to 50 meV left. The size correction (after Kumagai and Oba) uses a static permittivity taken as 21 to over 200 by axis. In our DFT code's perturbation theory with r²SCAN a polar vibration is imaginary, at 129i cm⁻¹, so the crystal has no static permittivity of its own, and that vibration is taken as real and very soft.", "VASP then relaxed the perfect cell and two of the defect's structures in HSE06, on the same lattice. The perfect cell's atoms moved by up to 0.02 Å, which gained 0.09 eV, and the defect's structures were given the same moves beforehand. The valence-band top is the perfect cell's highest level, moved by r²SCAN's step from its k-point to the true top. The gap of 3.35 eV is HSE06's by our DFT code on r²SCAN's structure, plus the 0.04 eV by which relaxing widened it at the cell's k-point.", "With r²SCAN, VASP also relaxed the states that are stable or nearly so in a larger supercell, of 130 atoms whose images lie 12.6 Å apart, and corrected them likewise. That changed their energies by 0.00 eV at +1. HSE06 wasn't run in that cell, and its energies at those charges are given the same changes.", "As the Fermi level rises through the gap, the defect's charge goes from +1 to 0. (+1/0) is shallow: no deeper state of its electron was found, and a hydrogen-like model with a calculated band mass of 0.67 free-electron masses binds it by under 0.01 eV. No negative state was found to be stable in the gap.", "Counting from the valence-band top, the study from r²SCAN's energies, in HSE06's gap of 3.31 eV on r²SCAN's structure, has (+1/0) shallow, under 0.01 eV from the conduction-band bottom by a hydrogen-like model.", "At a charge of +1, it has 12 O at 2.53 to 3.05 Å, where Ba had 12 O at 2.78 to 2.94 Å.", "In HSE06 some of the charge is in a band at a charge of 0, so that state is left out.", "The defect's own relaxation in HSE06 gained 0.03 eV at +1.", "Where La has a partly filled d or f shell, its levels are less sure, since its starting structures and spins are r²SCAN's, and a hybrid too can misplace such a shell. At a charge of −1 the extra electrons spread widely from each of the search's usual starting structures that settled in PBEsol, whose conduction band lies too low. So four distorted starting structures were relaxed again at a k-point where that band lies 0.15 eV higher. None gave a settled structure with those electrons localised in the gap. A DX centre isn't ruled out.", "These further numbers aren't settled. A state at a charge of 0 isn't counted, since some of the charge is in a band. If it is counted, then by HSE06's own states, at +1 and 0, (+1/0) lies 0.06 eV inside the conduction band. The energy of so spread an electron depends on the cell. At its one k-point, the perfect crystal's lowest empty level lies 0.29 eV above the conduction-band bottom, and the electron gains up to 0.17 eV by exchange with itself.", "Another form of this crystal is 2 meV per atom lower, so this one may be unstable to a distortion that this supercell can't hold."]}, "run_times": {"this_property": ["Our DFT code, r²SCAN single point (5 atoms, 128 k-points): 5 s on 4 vCPUs (AMD EPYC).", "Our DFT code, HSE06 single point (5 atoms, 128 k-points): 11 s on 16 vCPUs (AMD EPYC).", "Our DFT code, r²SCAN single point with band energies (5 atoms, 250 k-points, bands at 4 k-points): 5 s on 4 vCPUs (AMD EPYC).", "Our DFT code, r²SCAN DFPT Γ-point phonons, permittivity and Born charges with their ground state (5 atoms, 250 k-points, further k-points of its own for the field's response): 31 s on 4 vCPUs (Intel Xeon).", "pydefect, finite-size charge corrections, 15 runs: 2 to 4 s each on 4 vCPUs (AMD EPYC), summing to 39 s.", "Its runs, timed or not, include those on the perfect crystal, and the semilocal search for the defect's structures."]}}